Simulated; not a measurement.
{"formula": "Ba2Ca7", "space_group": "P-62m", "property": "Bader charges", "method": {"name": "r²SCAN, with Bader's analysis of the density", "program": "our DFT code", "known_error": "In our tests on over 100 crystals, our DFT code's and VASP's mean charges of an element differed by 0.01 e in the median, and by about 0.3 e at most, in perchlorates, where our DFT code's match a calculation with all the electrons."}, "notes": ["Sites are numbered by element in the order of the structure's list, and are given only where an element's atoms differ by 0.05 e or more.", "A Bader charge is not an oxidation state: in a salt it's usually smaller, and in an alloy it also counts how the atoms share the space.", "Our own script averages the atoms' charges, and gives any maximum of the density on a bond between two like atoms of a non-metal or metalloid to those atoms.", "Electrons between the atoms, as in an electride, count as an atom's unless the density has a maximum there."], "caution": "The crystal's structure or ground state is in some doubt; see the notes after the results.", "values": {"mean_charges_e": {"Ba": 0.28, "Ca": -0.08}, "charges_of_unlike_sites_e": {"Ca1": -0.41, "Ca2": 0.29, "Ca3": -0.34}, "mean_basin_volumes_Å3": {"Ba": 48.2, "Ca": 46.6}}, "structure": {"cell": {"a": 11.217, "c": 3.88}, "sites": [["Ba", "2c", "1/3", "2/3", 0], ["Ca", "1b", 0, 0, 0.5], ["Ca", "3f", 0.3072, 0, 0], ["Ca", "3g", 0.6584, 0, 0.5]], "relaxed_in": "r²SCAN", "starting_structure": "a calculated one from the Alexandria database"}, "ground_state": {"method": "r²SCAN", "program": "our DFT code", "energy_above_hull_meV_per_atom": 52, "magnetic_order": "none"}, "notes_on_the_results": {"notes": ["The remaining notes are on the crystal's structure and ground state.", "Another structure of this formula, one from Alexandria in space group P-31m, lies 18 meV per atom below the crystal."]}, "run_times": {"this_property": ["Our DFT code, r²SCAN single point with Bader charges (9 atoms, 325 k-points): 68 s on 4 vCPUs (Intel Xeon)."]}}